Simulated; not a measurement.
{"formula": "Cs2ReBr6", "space_group": "Fm-3m", "property": "effective masses", "method": {"name": "r²SCAN+rVV10 without spin–orbit coupling or phonons, as the bare bands' conductivity masses, averaged over each edge's carriers at 300 K", "program": "The DFT code and BoltzTraP2 26.3.1", "known_error": "We have no test on magnets, whose masses depend strongly on the functional."}, "notes": ["The distance to the next band is the least at one k-point, among the states within 0.1 eV of the edge.", "The masses are averaged over magnetic domains.", "Spin–orbit coupling on its heavy atoms can change the masses markedly.", "The moments are held in their order, which a real crystal may have lost at 300 K. Another order, even of nearly the same energy, can halve or double a heavy mass.", "The remaining notes are on the crystal's structure and ground state.", "Without a U, the gap in r²SCAN+rVV10 of a compound with moments on an open d shell can be several times too narrow.", "The magnetic orders were compared without spin–orbit coupling, which is strong on Re, and can change which is lowest.", "r²SCAN+rVV10 can choose the wrong magnetic order, or give one to a crystal that really has none."], "structure": {"cell": {"a": 10.636}, "sites": [["Cs", "8c", 0.25, 0.25, 0.25], ["Re", "4a", 0, 0, 0], ["Br", "24e", 0.2373, 0, 0]], "relaxed_in": "r²SCAN+rVV10", "starting_structure": "a calculated one, made by putting other elements into a structure from the Materials Project or the Crystallography Open Database and relaxing it with the learned potential PET-OMat"}, "values": {"electron_mass_mₑ": 1.9, "electron_density_of_states_mass_mₑ": 2.6, "effective_density_of_conduction_states_at_300_K_per_cm3": 1.1e+20, "distance_to_the_next_conduction_band_of_its_spin_eV": 0.12, "hole_mass_mₑ": 2.3, "hole_density_of_states_mass_mₑ": 3.2, "effective_density_of_valence_states_at_300_K_per_cm3": 1.4e+20, "distance_to_the_next_valence_band_of_its_spin_eV": 0.13}, "ground_state": {"method": "r²SCAN+rVV10", "program": "dft", "energy_above_hull_meV_per_atom": 0, "magnetic_order": "antiferromagnetic"}, "notes_on_the_results": {"notes": ["The magnetic cell is twice as large as the crystal's primitive cell. That folds the bands, so the next band can be the same one, brought from another wavevector."]}, "run_times": {"this_property": ["r²SCAN+rVV10 single point with band energies, 6 runs (18 atoms, 64 k-points, spin-polarised): from 14 s (bands at 1 k-point) to 2.4 min (bands at 320 k-points) on 16 vCPUs (Intel Xeon), summing to 7.4 min.", "BoltzTraP2, band interpolation and Boltzmann transport (18 atoms, 12 bands, 292 irreducible k-points): 3 s on 4 vCPUs (Intel Xeon).", "Together these used 2.0 vCPU-hours."]}}